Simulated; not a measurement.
{"material": "amorphous SiO₂/largely crystalline HfO₂ with an oxide layer of 75% Sr and 25% Ti", "family": "dipole layers between amorphous silica and largely crystalline hafnia", "design": {"dopant": "Ti", "codopant": "Sr", "share": 75}, "added_cations_1e14_per_cm2": {"Sr": 5.44, "Ti": 1.81}, "method": "Learned potentials made this structure. NEP89 quenched the two films, and PET-MAD relaxed them, and then, with every mass set to 25 u, melted the middle of the stack at 5000 K, held it at 3200 K for 4.5 ps, cooled it to 1400 K in 9 ps and then to 100 K, and relaxed it. r²SCAN at 500 eV (PAW, Γ point, dipole correction) then relaxed it for up to 12 steps, towards 0.12 eV/Å. Atoms tagged 0 stayed where the potentials put them, and those tagged 2 moved as one body. The undoped stacks' and crystalline oxides' values were calculated beforehand in the DFT code, with the same PAW files. A threshold shift is the vacuum step of a blank, which is the same stack with a layer of HfO₂, less this stack's.", "check_against_measurements": "This method missed its check: for six elements, differences between mean shifts were 0.32 V off, where 0.25 was allowed and predicting no change gives 0.44. That supports a large change's direction, and not its size. The other quantities are unchecked. Measured with Sr alone, in other stacks: the most negative of five caps of unknown dose (Kirsch et al., Applied Physics Letters, 2008), whose shifts were 0.25 to 0.6 V in size (Sivasubramani et al., VLSI Symposium 2007). Measured with Ti alone, in other stacks: about +0.25 V for 1 nm of its oxide (Maeng et al., Applied Physics Letters 96, 082905, 2010).", "limits": "There is no silicon channel, gate metal or fixed charge, and the layer was put at the interface by hand. The potentials have no explicit long-range electrostatics. PET-MAD's energies favour large dipoles more than r²SCAN's do, so it probably exaggerates differences between layers. The slab's free faces can set its gap. The melt's height is fixed by an assumed volume for each oxide, which the added thickness mostly repeats.", "note": "This is one small glass. Its step scatters from glass to glass by 0.6 to 1.2 V, depending on the layer, so only the mean of many is a prediction. A state's shares are as the DFT code divides it among the atoms, and another division would give other shares.", "zero_of_the_shifts": "The blank only adds HfO₂ to HfO₂, which should shift nothing, yet its vacuum step lies 0.26 ± 0.05 V from that of the stack with no layer, for an unknown cause. So the zero of these shifts is unsure by about that much, and those from the blank were mostly more negative than the measured ones.", "threshold_shift_of_all_cells_V": {"mean": -0.927, "standard_error": 0.08, "cells": 128, "mean_from_the_stack_with_no_layer": -0.662}, "r2SCAN": {"vacuum_step_hafnia_less_silica_eV": 1.092, "slab_gap_eV": 1.12, "highest_filled_state_shares": {"Si": 0.0, "O": 0.93, "Hf": 0.04, "Ti": 0.03, "Sr": 0.01}, "lowest_empty_state_shares": {"Si": 0.02, "O": 0.21, "Hf": 0.0, "Ti": 0.77, "Sr": 0.0}, "threshold_shift_V": -2.497, "largest_force_left_eV_per_angstrom": 0.078, "dopants": {"Sr": {"effective_coordination_number": 5.0, "oxygen_bond_angstrom": 2.48, "share_of_its_oxygens_on_Si": 0.35, "share_of_its_oxygens_on_Hf": 0.65}, "Ti": {"effective_coordination_number": 4.22, "oxygen_bond_angstrom": 1.862, "share_of_its_oxygens_on_Si": 0.56, "share_of_its_oxygens_on_Hf": 0.33}}, "Si_O_Si_bridges": 43, "oxygens_on_one_Si": 10, "O_O_bonds": 0}, "structure_from_the_learned_potentials": {"cell_angstrom": [10.5, 10.5, 29.0], "elements": "Si O Si O O Si Si O Si O O O O Si O Si O O O O Si O Si O O Si Si Si O O O O Si O O Si O O O Si O O O Si O Si O O O O O O O Si Si O O O O O O O Si Si Si O Si O O Si O O O Hf O O O Hf Hf O Hf O O O O O O O O O O Hf O O O Hf O O O Hf O O O O O Hf O O O Hf O Hf O Hf Hf O Hf O O O O O Hf Hf O Hf Hf O O O Hf O Hf Hf O O Hf O O O Hf O Hf Hf O O O O Ti Sr Sr Ti O O Sr O O Sr O O Sr Sr", "tags": "000011000110111111111010000111101010110101001101010011001110000000001100122111212212122122211111112122112221221221221211122211112212211221222111111111111111111111", "positions_angstrom": [[4.75, 7.036, 8.665], [2.42, 5.132, 5.919], [0.911, 1.338, 6.184], [9.968, 1.146, 5.415], [2.324, 10.058, 14.127], [7.006, 5.392, 9.194], [4.015, 5.354, 6.296], [6.361, 6.863, 8.875], [9.177, 10.267, 5.848], [0.05, 8.911, 9.704], [9.407, 2.314, 14.315], [8.077, 5.046, 8.017], [10.444, 8.41, 12.351], [3.672, 1.507, 10.607], [5.729, 4.452, 9.455], [8.25, 0.783, 10.816], [3.14, 4.568, 10.309], [8.029, 1.574, 12.174], [4.512, 0.713, 9.444], [2.407, 8.136, 9.512], [1.891, 3.678, 9.635], [4.184, 5.686, 7.905], [3.048, 7.738, 10.95], [8.884, 2.545, 8.129], [4.571, 6.675, 5.508], [6.017, 2.934, 6.271], [1.333, 4.062, 6.512], [7.99, 2.461, 13.577], [2.112, 6.901, 11.956], [7.084, 6.561, 12.976], [3.648, 8.898, 11.865], [9.097, 10.41, 7.488], [0.723, 7.032, 12.838], [2.568, 8.235, 5.527], [4.718, 2.654, 11.082], [8.727, 3.839, 7.156], [7.028, 1.057, 9.791], [3.217, 0.843, 12.002], [7.56, 3.459, 6.067], [9.581, 8.577, 10.95], [10.188, 4.301, 6.519], [7.785, 4.042, 13.036], [1.618, 2.688, 5.678], [0.97, 7.788, 8.88], [0.515, 6.31, 9.298], [3.498, 10.088, 13.063], [4.386, 8.223, 7.604], [2.347, 2.15, 9.954], [6.209, 0.022, 7.523], [9.624, 1.001, 9.981], [0.701, 8.116, 7.345], [10.209, 9.089, 5.327], [0.433, 3.975, 10.28], [4.693, 4.207, 10.678], [6.171, 10.5, 5.893], [0.667, 1.459, 7.783], [7.818, 5.066, 10.644], [5.43, 4.925, 11.938], [4.416, 7.1, 10.286], [5.818, 1.536, 5.432], [7.659, 10.104, 5.317], [1.819, 3.884, 8.034], [4.148, 8.184, 5.982], [5.887, 1.155, 8.633], [1.2, 8.951, 6.041], [4.926, 4.071, 5.879], [9.696, 1.158, 8.373], [5.078, 9.391, 5.392], [8.803, 4.564, 16.472], [7.043, 5.196, 12.193], [1.77, 10.483, 6.053], [5.759, 2.565, 7.842], [8.885, 7.192, 10.598], [4.37, 2.519, 23.258], [0.37, 9.522, 21.67], [9.223, 0.668, 16.509], [4.326, 0.705, 19.796], [5.451, 9.581, 19.374], [7.036, 7.768, 22.155], [6.369, 1.387, 17.873], [4.372, 6.017, 23.257], [3.227, 0.769, 23.68], [9.303, 9.153, 18.546], [5.669, 7.767, 23.628], [3.999, 5.577, 18.331], [0.372, 6.021, 21.67], [5.62, 9.521, 21.672], [4.07, 4.5, 15.601], [0.417, 4.268, 23.625], [8.146, 2.518, 21.867], [8.148, 6.019, 21.865], [9.82, 2.643, 16.326], [6.864, 7.809, 19.958], [3.494, 1.911, 16.484], [6.611, 4.288, 19.99], [5.464, 6.282, 19.554], [0.663, 4.029, 15.469], [1.629, 0.884, 19.978], [8.476, 4.269, 23.678], [0.415, 5.853, 19.564], [5.617, 2.52, 21.671], [3.228, 7.77, 23.679], [0.827, 6.981, 14.438], [1.262, 7.758, 19.927], [0.367, 2.518, 21.667], [9.622, 2.518, 23.254], [3.226, 4.269, 23.683], [4.156, 9.861, 17.703], [5.668, 4.268, 23.627], [9.624, 9.518, 23.258], [6.912, 0.646, 20.087], [9.621, 6.018, 23.255], [0.42, 0.77, 23.627], [8.003, 4.555, 18.473], [1.785, 4.269, 22.154], [2.898, 9.52, 21.868], [2.924, 0.942, 18.193], [5.62, 6.018, 21.67], [6.834, 9.392, 17.741], [1.476, 9.862, 17.792], [1.512, 4.236, 20.021], [8.478, 0.771, 23.682], [4.372, 9.519, 23.256], [7.035, 0.769, 22.156], [0.98, 6.122, 17.56], [0.444, 9.69, 19.527], [8.04, 7.762, 17.846], [5.955, 3.784, 17.564], [2.895, 2.52, 21.869], [2.899, 6.018, 21.868], [5.593, 2.309, 19.464], [5.668, 0.77, 23.629], [1.784, 0.768, 22.153], [10.419, 5.836, 15.965], [3.756, 2.857, 18.84], [8.147, 9.519, 21.874], [1.787, 7.769, 22.154], [4.329, 7.907, 19.61], [8.478, 7.766, 23.681], [0.419, 7.77, 23.626], [7.034, 4.269, 22.154], [9.522, 4.243, 19.822], [8.176, 0.536, 18.275], [0.14, 2.556, 19.542], [9.08, 6.321, 18.806], [10.377, 5.742, 12.29], [9.106, 7.458, 16.166], [8.355, 9.672, 11.215], [9.902, 5.52, 10.574], [6.192, 8.537, 12.077], [6.471, 4.734, 15.305], [4.175, 3.994, 17.354], [5.017, 10.046, 13.597], [8.745, 2.628, 18.147], [2.594, 2.931, 14.568], [9.621, 0.806, 19.732], [0.866, 2.293, 17.666], [2.875, 7.739, 17.762], [6.751, 2.278, 14.561], [6.694, 6.202, 17.85], [5.488, 0.516, 15.844], [0.255, 9.525, 15.55]]}, "structure_after_r2SCAN": {"cell_angstrom": [10.5, 10.5, 29.0], "elements": "Si O Si O O Si Si O Si O O O O Si O Si O O O O Si O Si O O Si Si Si O O O O Si O O Si O O O Si O O O Si O Si O O O O O O O Si Si O O O O O O O Si Si Si O Si O O Si O O O Hf O O O Hf Hf O Hf O O O O O O O O O O Hf O O O Hf O O O Hf O O O O O Hf O O O Hf O Hf O Hf Hf O Hf O O O O O Hf Hf O Hf Hf O O O Hf O Hf Hf O O Hf O O O Hf O Hf Hf O O O O Ti Sr Sr Ti O O Sr O O Sr O O Sr Sr", "tags": "000011000110111111111010000111101010110101001101010011001110000000001100122111212212122122211111112122112221221221221211122211112212211221222111111111111111111111", "positions_angstrom": [[4.75, 7.036, 8.665], [2.42, 5.132, 5.919], [0.911, 1.338, 6.184], [9.968, 1.146, 5.415], [2.412, 9.855, 14.001], [7.009, 5.401, 9.181], [4.015, 5.354, 6.296], [6.361, 6.863, 8.875], [9.177, 10.267, 5.848], [0.086, 8.92, 9.704], [9.595, 2.401, 14.094], [8.077, 5.046, 8.017], [10.475, 8.419, 12.329], [3.704, 1.522, 10.621], [5.733, 4.459, 9.409], [8.277, 0.779, 10.788], [3.15, 4.57, 10.293], [8.055, 1.608, 12.1], [4.519, 0.721, 9.439], [2.442, 8.159, 9.408], [1.898, 3.672, 9.64], [4.184, 5.686, 7.905], [3.083, 7.812, 10.855], [8.884, 2.545, 8.129], [4.571, 6.675, 5.508], [6.017, 2.934, 6.271], [1.333, 4.062, 6.512], [8.136, 2.525, 13.481], [2.16, 6.961, 11.828], [7.13, 6.577, 12.941], [3.727, 8.997, 11.682], [9.097, 10.41, 7.488], [0.824, 7.073, 12.768], [2.568, 8.235, 5.527], [4.758, 2.68, 11.035], [8.727, 3.839, 7.156], [7.057, 1.034, 9.75], [3.322, 0.9, 12.049], [7.56, 3.459, 6.067], [9.608, 8.58, 10.945], [10.188, 4.301, 6.519], [7.912, 4.093, 12.915], [1.618, 2.688, 5.678], [0.97, 7.788, 8.88], [0.535, 6.306, 9.284], [3.6, 10.054, 13.001], [4.386, 8.223, 7.604], [2.368, 2.15, 9.963], [6.209, 0.022, 7.523], [9.656, 0.996, 9.966], [0.701, 8.116, 7.345], [10.209, 9.089, 5.327], [0.437, 3.969, 10.264], [4.713, 4.229, 10.645], [6.171, 10.5, 5.893], [0.667, 1.459, 7.783], [7.818, 5.096, 10.602], [5.459, 4.958, 11.886], [4.419, 7.08, 10.26], [5.818, 1.536, 5.432], [7.659, 10.104, 5.317], [1.819, 3.884, 8.034], [4.148, 8.184, 5.982], [5.887, 1.155, 8.633], [1.2, 8.951, 6.041], [4.926, 4.071, 5.879], [9.696, 1.158, 8.373], [5.078, 9.391, 5.392], [9.238, 4.461, 16.26], [7.071, 5.216, 12.157], [1.77, 10.483, 6.053], [5.759, 2.565, 7.842], [8.916, 7.198, 10.565], [4.939, 2.435, 22.983], [0.939, 9.438, 21.395], [9.613, 0.639, 16.19], [4.848, 0.618, 19.537], [5.977, 9.511, 19.133], [7.605, 7.685, 21.88], [6.898, 1.354, 17.626], [4.942, 5.933, 22.982], [3.796, 0.685, 23.405], [9.896, 9.085, 18.141], [6.238, 7.683, 23.353], [4.468, 5.489, 18.194], [0.941, 5.937, 21.394], [6.19, 9.437, 21.396], [4.482, 4.563, 15.47], [0.986, 4.184, 23.35], [8.715, 2.435, 21.591], [8.718, 5.935, 21.59], [10.26, 2.579, 16.061], [7.438, 7.718, 19.669], [4.016, 1.842, 16.246], [7.149, 4.206, 19.741], [5.982, 6.187, 19.314], [1.071, 3.98, 15.185], [2.159, 0.799, 19.696], [9.046, 4.185, 23.402], [0.964, 5.763, 19.311], [6.187, 2.436, 21.396], [3.797, 7.686, 23.404], [1.132, 6.968, 14.313], [1.806, 7.674, 19.644], [0.936, 2.434, 21.392], [10.191, 2.434, 22.979], [3.795, 4.186, 23.407], [4.686, 9.778, 17.442], [6.237, 4.184, 23.352], [10.194, 9.434, 22.983], [7.448, 0.565, 19.81], [10.19, 5.934, 22.98], [0.989, 0.686, 23.352], [8.548, 4.46, 18.276], [2.354, 4.185, 21.879], [3.467, 9.436, 21.592], [3.443, 0.843, 17.932], [6.19, 5.934, 21.395], [7.352, 9.337, 17.492], [2.018, 9.77, 17.554], [2.058, 4.147, 19.721], [9.048, 0.687, 23.407], [4.941, 9.435, 22.981], [7.604, 0.685, 21.881], [1.503, 6.053, 17.293], [0.972, 9.602, 19.271], [8.511, 7.687, 17.675], [6.375, 3.718, 17.386], [3.464, 2.436, 21.594], [3.468, 5.934, 21.593], [6.092, 2.239, 19.214], [6.237, 0.687, 23.354], [2.354, 0.684, 21.878], [10.816, 5.749, 15.802], [4.223, 2.753, 18.628], [8.716, 9.435, 21.599], [2.356, 7.685, 21.878], [4.887, 7.828, 19.36], [9.047, 7.682, 23.406], [0.988, 7.686, 23.351], [7.603, 4.185, 21.878], [10.07, 4.158, 19.589], [8.69, 0.472, 18.032], [0.687, 2.465, 19.275], [9.632, 6.222, 18.514], [10.451, 5.791, 12.228], [9.422, 7.306, 15.911], [8.386, 9.672, 11.183], [9.908, 5.515, 10.562], [6.245, 8.517, 12.003], [6.886, 4.902, 15.286], [4.612, 3.924, 17.19], [5.124, 9.978, 13.5], [9.283, 2.546, 17.921], [3.12, 2.974, 14.424], [10.155, 0.705, 19.462], [1.361, 2.188, 17.363], [3.408, 7.652, 17.521], [6.906, 2.352, 14.452], [7.188, 6.103, 17.597], [5.988, 0.439, 15.66], [0.571, 9.354, 15.573]]}, "run_times": ["melt and quench of 2 cells with the learned potential PET-MAD, 64 runs (162 atoms): 2,042 to 5,028 s each on 4 vCPUs (AMD EPYC, Intel Xeon).", "r²SCAN relaxation, 128 runs (162 atoms): 118 to 1,230 s each on 16 vCPUs (AMD EPYC, Intel Xeon).", "HSE06 single point, 4 runs (162 atoms): 370 to 527 s each on 16 vCPUs (AMD EPYC)."]}